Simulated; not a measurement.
{"subject": "Diffusion of Ag in place of Al, with one Al vacancy, along the Σ3 (112)[1-10] symmetric tilt boundary of RhAl (CsCl type)", "series": ["Vacancies, alone or with a guest, diffusing along the Σ3 (112)[1-10] symmetric tilt boundary of RhAl (CsCl type), in which the moving element changes", "Diffusion of Ag in place of Al, with one Al vacancy, along grain boundaries of RhAl (CsCl type), in which the boundary changes"], "method": "Plane-wave PAW r²SCAN, at a cutoff of 450 eV, with no spin–orbit coupling, zero-point energy, tunnelling or entropy. The periodic cell has 192 sites and one defect, 9.9 Å from its images. Its size is fixed, as are the atoms at its second boundary, 14.8 Å away. The perfect crystal's cell has 128 sites, and meshes that are about as dense. The perfect crystal's lowest form was also relaxed in r²SCAN in a cell of 432 sites. That changes its lowest energy by -0.18 eV in r²SCAN, and the segregation energies count from there. PBEsol and RPBE take r²SCAN's change. The perfect crystal's barriers are still the smaller cell's. A learned potential proposed the defect's forms and the hops between them, some of several atoms at once, within about 4.5 Å of the boundary. An optimiser of ours then relaxed on r²SCAN's forces the forms that might be lowest, and the forms and saddles of the lowest routes, aiming at 0.03 eV/Å, on 4 k-points and with a Gaussian smearing of 0.25 eV. Those runs had no spin. It passed by those of the host's hops that the potential, corrected by the case's DFT results, put about 0.3 eV or more under their route's top. Hops in which atoms pass from site to site in a ring round the cell, or that take an antisite about half its width from the rest of the defect, were left out. Each relaxed hop was traced from end to end, in steps that move no atom by more than about 1 Å, so a short one may have no points but its ends and its top. No frequencies were calculated. Each energy is a single point on 22 k-points, with a search for lower electronic states, extrapolated from a smearing of 0.15 eV. There the program solves a few k-points and interpolates to the rest, and the search's trials take a coarser mesh. The other methods are such single points on r²SCAN's deciding structures, on 22 k-points, scaled to their own volume of RhAl: PBEsol (360 eV, lengths × 0.9977) and RPBE (360 eV, lengths × 1.0142). Lengths, charges and moments are r²SCAN's. A route is a chain of hops that carries Ag on without end, at least partly along the named direction, and its migration barrier is its highest point over that defect's lowest form. A guest and its vacancy or extra atom travel together, within about half the cell's width, so routes on which they part are left out. Of the host's atoms only Al was sent from site to site, so forms and routes with antisites weren't sought, though any that turned up count. They could raise or lower the barrier. Each migration barrier counts from the lowest state in its own cell, so where the boundary binds the mover it can have a higher one than the crystal and still carry more.", "known_errors": "In random cases without a gap, a second search, twice as hard and on another potential, changed the easiest direction's value by 0.03 eV on average (2% of the mean value), and by over 0.1 eV in 4 of 32, and the other direction's by 0.02 eV on average (1% of the mean value), and by over 0.1 eV in 3 of 32. In tests, mostly of metals' grain boundaries, a new search in a cell of about twice the area changed the easiest direction's value by 0.15 eV on average (8% of the mean value), and by over 0.1 eV in 7 of 12, and the other direction's by 0.13 eV on average (6% of the mean value), and by over 0.1 eV in 3 of 11. One ordered boundary or interface at 0 K isn't a real one, which is more disordered and has many routes. ", "lab_check": "Too few measurements could be compared to pass or fail our migration barriers in conducting compounds. The mean error of r²SCAN was 1.56 eV for 3 loosely measured activation energies of guests in films of TiN (205% of their size, with all of ours too high). Such measurements disagree widely, and a film may have open gaps between its grains.", "clean_boundary": {"method": "r²SCAN", "crystal": "CsCl type", "sigma": 3, "disorientation_deg": 60.0, "energy_J_m2": 0.646, "excess_volume_A": 0.18, "work_of_separation_J_m2": 3.93, "roomiest_hole_radius_A": 1.9, "roomiest_hole_radius_in_the_bulk_A": 1.67, "repeat_in_coincidence_cells": 1, "found_by": "A search of 1,212 trials on interatomic potentials, ranked by the learned PET-MAD, varied the grains' slide, the boundary's number of atoms and its repeat, at the crystal's composition. r²SCAN relaxed the lowest candidates, and this is the lowest of those that ended soundly, or the simplest that ties with it."}, "doubts": ["Some of these results are doubtful; see the notes after them."], "in_the_perfect_crystal": [{"defect": "Ag in place of Al, with one Al vacancy", "searched": {"PET-MAD": {"starts": 20, "forms": 5, "paths": 4}, "r²SCAN": {"forms": 5, "paths": 1}}, "forms": [{"form": "A", "Ag": {"neighbours_A": {"Rh": [2.67, 2.67, 2.67, 2.67, 2.67, 2.67, 2.67, 2.67], "Al": [2.94, 2.94, 2.94, 2.96, 2.96, 2.97]}, "next_atom_beyond_those_A": 4.21, "Voronoi_volume_A3": 14.1, "from_the_nearest_Al_site_A": 0.01, "Bader_charge_e": -0.11}, "emptiest_Al_site_before_it_was_emptied": {"neighbours_A": {"Rh": [2.58, 2.58, 2.58, 2.58, 2.58, 2.58, 2.58, 2.58], "Al": [2.98, 2.98, 2.98, 2.98, 2.98, 2.98]}, "next_atom_beyond_those_A": 4.21, "Voronoi_volume_A3": 13.2}, "nearest_atom_to_that_site_now_A": 2.58, "Ag_to_that_A": 6.66, "over_the_lowest_form_eV": {"r²SCAN": 0.0}}, {"form": "B", "Ag": {"neighbours_A": {"Rh": [2.66, 2.66, 2.67, 2.67, 2.67, 2.67, 2.67, 2.67], "Al": [2.92, 2.93, 2.94, 2.95, 2.96, 2.96]}, "next_atom_beyond_those_A": 4.2, "Voronoi_volume_A3": 14.1, "from_the_nearest_Al_site_A": 0.01, "Bader_charge_e": -0.11}, "emptiest_Al_site_before_it_was_emptied": {"neighbours_A": {"Rh": [2.58, 2.58, 2.58, 2.58, 2.58, 2.58, 2.58, 2.58], "Al": [2.98, 2.98, 2.98, 2.98, 2.98, 2.98]}, "next_atom_beyond_those_A": 4.21, "Voronoi_volume_A3": 13.2}, "nearest_atom_to_that_site_now_A": 2.55, "Ag_to_that_A": 4.2, "over_the_lowest_form_eV": {"r²SCAN": 0.05}}, {"form": "C", "Ag": {"neighbours_A": {"Rh": [2.67, 2.67, 2.67, 2.67, 2.67, 2.67, 2.67, 2.68], "Al": [2.94, 2.94, 2.94, 2.96, 2.96, 2.96]}, "next_atom_beyond_those_A": 4.21, "Voronoi_volume_A3": 14.1, "from_the_nearest_Al_site_A": 0.01, "Bader_charge_e": -0.1}, "emptiest_Al_site_before_it_was_emptied": {"neighbours_A": {"Rh": [2.58, 2.58, 2.58, 2.58, 2.58, 2.58, 2.58, 2.58], "Al": [2.98, 2.98, 2.98, 2.98, 2.98, 2.98]}, "next_atom_beyond_those_A": 4.21, "Voronoi_volume_A3": 13.2}, "nearest_atom_to_that_site_now_A": 2.47, "Ag_to_that_A": 5.14, "over_the_lowest_form_eV": {"r²SCAN": 0.07}}, {"form": "D", "Ag": {"neighbours_A": {"Rh": [2.65, 2.65, 2.65, 2.65, 2.69, 2.69, 2.69, 2.69], "Al": [2.93, 2.93, 2.93, 2.93, 3.0]}, "next_atom_beyond_those_A": 4.14, "Voronoi_volume_A3": 14.5, "from_the_nearest_Al_site_A": 0.05, "Bader_charge_e": -0.11}, "emptiest_Al_site_before_it_was_emptied": {"neighbours_A": {"Rh": [2.58, 2.58, 2.58, 2.58, 2.58, 2.58, 2.58, 2.58], "Al": [2.98, 2.98, 2.98, 2.98, 2.98, 2.98]}, "next_atom_beyond_those_A": 4.21, "Voronoi_volume_A3": 13.2}, "nearest_atom_to_that_site_now_A": 2.59, "Ag_to_that_A": 2.93, "over_the_lowest_form_eV": {"r²SCAN": 0.17}}], "main_hops": [{"hop": 1, "between_forms": ["D", "D"], "atoms_that_move_A": [["Ag", 2.87]], "Ag_at_the_top": {"neighbours_A": {"Rh": [2.44, 2.44, 2.44, 2.44]}, "next_atom_beyond_those_A": 3.27, "Voronoi_volume_A3": 18.4, "Bader_charge_e": 0.04}, "top_over_its_two_ends_eV": {"r²SCAN": [2.55, 2.55]}, "top_over_the_lowest_form_eV": {"r²SCAN": 2.71}}], "lowest_route_in_any_direction": {"hops_in_a_repeat": 5, "repeat_A": 2.98, "highest_hop": 1, "migration_barrier_eV": {"r²SCAN": 2.71, "PBEsol": 2.76, "RPBE": 2.4}}}], "at_the_boundary": [{"defect": "Ag in place of Al, with one Al vacancy", "searched": {"PET-MAD": {"starts": 76, "forms": 74, "paths": 151}, "r²SCAN": {"forms": 14, "paths": 9, "further_tops_looked_at": 1}}, "forms": [{"form": "A", "Ag": {"height_A": 0.62, "neighbours_A": {"Rh": [2.65, 2.65, 2.72, 2.78, 2.93, 2.93, 3.18, 3.25, 3.31], "Al": [2.73, 2.73, 3.26, 3.27]}, "next_atom_beyond_those_A": 3.48, "Voronoi_volume_A3": 17.8, "from_the_nearest_Al_site_A": 0.73, "Bader_charge_e": -0.1}, "emptiest_Al_site_before_it_was_emptied": {"height_A": 1.34, "neighbours_A": {"Rh": [2.56, 2.56, 2.56, 2.57, 2.6, 2.64, 2.64], "Al": [2.68, 2.93, 2.93, 2.96, 3.03, 3.03]}, "next_atom_beyond_those_A": 3.73, "Voronoi_volume_A3": 13.7}, "nearest_atom_to_that_site_now_A": 1.96, "Ag_to_that_A": 1.96, "over_the_lowest_form_eV": {"r²SCAN": 0.0}}, {"form": "B", "Ag": {"height_A": 1.13, "neighbours_A": {"Al": [2.49, 2.92, 2.92, 2.98, 2.98, 3.09], "Rh": [2.69, 2.7, 2.72, 2.72, 2.72, 2.72, 2.8]}, "next_atom_beyond_those_A": 3.55, "Voronoi_volume_A3": 14.7, "from_the_nearest_Al_site_A": 0.21, "Bader_charge_e": -0.33}, "emptiest_Al_site_before_it_was_emptied": {"height_A": 1.34, "neighbours_A": {"Rh": [2.56, 2.56, 2.56, 2.57, 2.6, 2.64, 2.64], "Al": [2.68, 2.93, 2.93, 2.96, 3.03, 3.03]}, "next_atom_beyond_those_A": 3.73, "Voronoi_volume_A3": 13.7}, "nearest_atom_to_that_site_now_A": 2.32, "Ag_to_that_A": 5.69, "over_the_lowest_form_eV": {"r²SCAN": 0.08}}, {"form": "C", "Ag": {"height_A": 0.04, "neighbours_A": {"Rh": [2.67, 2.7, 2.73, 2.74, 2.75, 2.75, 2.77, 2.78], "Al": [2.8, 2.92, 2.98, 3.04, 3.07]}, "next_atom_beyond_those_A": 4.05, "Voronoi_volume_A3": 15.4, "from_the_nearest_Al_site_A": 0.11, "Bader_charge_e": -0.14}, "emptiest_Al_site_before_it_was_emptied": {"height_A": 1.34, "neighbours_A": {"Rh": [2.56, 2.56, 2.56, 2.57, 2.6, 2.64, 2.64], "Al": [2.68, 2.93, 2.93, 2.96, 3.03, 3.03]}, "next_atom_beyond_those_A": 3.73, "Voronoi_volume_A3": 13.7}, "nearest_atom_to_that_site_now_A": 2.32, "Ag_to_that_A": 2.95, "over_the_lowest_form_eV": {"r²SCAN": 0.64}}, {"form": "D", "Ag": {"height_A": 1.11, "neighbours_A": {"Al": [2.46, 2.91, 2.97, 3.07, 3.08], "Rh": [2.66, 2.7, 2.71, 2.71, 2.75, 2.75, 2.83]}, "next_atom_beyond_those_A": 3.47, "Voronoi_volume_A3": 15.6, "from_the_nearest_Al_site_A": 0.26, "Bader_charge_e": -0.31}, "emptiest_Al_site_before_it_was_emptied": {"height_A": 0.0, "neighbours_A": {"Rh": [2.57, 2.59, 2.65, 2.65, 2.66, 2.66, 2.66, 2.66], "Al": [3.03, 3.03, 3.03, 3.03, 3.03, 3.03]}, "next_atom_beyond_those_A": 4.21, "Voronoi_volume_A3": 14.2}, "nearest_atom_to_that_site_now_A": 2.59, "Ag_to_that_A": 2.84, "over_the_lowest_form_eV": {"r²SCAN": 0.75}}, {"form": "E", "Ag": {"height_A": 0.01, "neighbours_A": {"Rh": [2.67, 2.72, 2.72, 2.73, 2.75, 2.76, 2.76, 2.77], "Al": [2.94, 2.94, 2.97, 2.97, 3.04, 3.05]}, "next_atom_beyond_those_A": 4.14, "Voronoi_volume_A3": 15.1, "from_the_nearest_Al_site_A": 0.07, "Bader_charge_e": -0.11}, "emptiest_Al_site_before_it_was_emptied": {"height_A": 2.48, "neighbours_A": {"Rh": [2.53, 2.53, 2.57, 2.59, 2.62, 2.62, 2.62, 2.62], "Al": [2.93, 2.93, 2.99, 2.99, 3.01, 3.03]}, "next_atom_beyond_those_A": 4.21, "Voronoi_volume_A3": 13.3}, "nearest_atom_to_that_site_now_A": 2.53, "Ag_to_that_A": 4.16, "over_the_lowest_form_eV": {"r²SCAN": 0.96}}, {"form": "F", "Ag": {"height_A": 1.3, "neighbours_A": {"Al": [2.6, 2.6, 2.6, 2.74, 2.74], "Rh": [2.69, 2.81, 2.96, 2.97, 2.97, 3.06, 3.06]}, "next_atom_beyond_those_A": 3.52, "Voronoi_volume_A3": 16.1, "from_the_nearest_Al_site_A": 2.48, "Bader_charge_e": -0.69}, "antisites": ["Ag on Rh, 2.6 Å from the empty site", "Rh on Al, 5.2 Å from the empty site"], "element_of_the_empty_site": "Al", "emptiest_Al_site_before_it_was_emptied": {"height_A": 1.34, "neighbours_A": {"Rh": [2.56, 2.56, 2.56, 2.57, 2.6, 2.64, 2.64], "Al": [2.68, 2.93, 2.93, 2.96, 3.03, 3.03]}, "next_atom_beyond_those_A": 3.73, "Voronoi_volume_A3": 13.7}, "nearest_atom_to_that_site_now_A": 0.47, "Ag_to_that_A": 2.48, "host_atoms_well_off_their_sites": 1, "over_the_lowest_form_eV": {"r²SCAN": 1.17}}, {"form": "G", "Ag": {"height_A": 1.46, "neighbours_A": {"Al": [2.56, 2.56, 2.6, 2.77, 2.77], "Rh": [2.73, 2.8, 2.89, 2.89, 2.9, 3.18, 3.18]}, "next_atom_beyond_those_A": 3.7, "Voronoi_volume_A3": 16.2, "from_the_nearest_Al_site_A": 2.43, "Bader_charge_e": -0.73}, "antisites": ["Ag on Rh, 2.5 Å from the empty site", "Rh on Al, 4.2 Å from the empty site"], "element_of_the_empty_site": "Al", "emptiest_Al_site_before_it_was_emptied": {"height_A": 1.34, "neighbours_A": {"Rh": [2.56, 2.56, 2.56, 2.57, 2.6, 2.64, 2.64], "Al": [2.68, 2.93, 2.93, 2.96, 3.03, 3.03]}, "next_atom_beyond_those_A": 3.73, "Voronoi_volume_A3": 13.7}, "nearest_atom_to_that_site_now_A": 0.36, "Ag_to_that_A": 2.55, "host_atoms_well_off_their_sites": 1, "over_the_lowest_form_eV": {"r²SCAN": 1.38}}, {"form": "H", "Ag": {"height_A": 3.5, "neighbours_A": {"Rh": [2.66, 2.66, 2.67, 2.71, 2.71, 2.75, 2.8, 2.84], "Al": [2.75, 2.75, 3.05, 3.1, 3.1]}, "next_atom_beyond_those_A": 4.07, "Voronoi_volume_A3": 15.1, "from_the_nearest_Al_site_A": 0.26, "Bader_charge_e": -0.2}, "emptiest_Al_site_before_it_was_emptied": {"height_A": 1.34, "neighbours_A": {"Rh": [2.56, 2.56, 2.56, 2.57, 2.6, 2.64, 2.64], "Al": [2.68, 2.93, 2.93, 2.96, 3.03, 3.03]}, "next_atom_beyond_those_A": 3.73, "Voronoi_volume_A3": 13.7}, "nearest_atom_to_that_site_now_A": 0.81, "Ag_to_that_A": 3.92, "host_atoms_well_off_their_sites": 3, "over_the_lowest_form_eV": {"r²SCAN": 2.33}}, {"form": "I", "Ag": {"height_A": 1.34, "neighbours_A": {"Al": [2.52, 2.52, 2.89, 2.89], "Rh": [2.66, 2.72, 2.75, 2.78, 2.87, 2.87]}, "next_atom_beyond_those_A": 3.16, "Voronoi_volume_A3": 15.9, "from_the_nearest_Al_site_A": 1.99, "Bader_charge_e": -0.45}, "antisites": ["Ag on Rh, 2.5 Å from the empty site", "Rh on Al, 3.0 Å from the empty site"], "atoms_between_sites": ["Al", "Rh"], "element_of_the_empty_site": "Al", "emptiest_Al_site_before_it_was_emptied": {"height_A": 3.73, "neighbours_A": {"Rh": [2.5, 2.57, 2.59, 2.59, 2.59, 2.59, 2.59, 2.59], "Al": [2.96, 2.97, 2.97, 2.99, 2.99, 3.0]}, "next_atom_beyond_those_A": 4.16, "Voronoi_volume_A3": 13.2}, "nearest_atom_to_that_site_now_A": 2.55, "Ag_to_that_A": 2.78, "host_atoms_well_off_their_sites": 3, "over_the_lowest_form_eV": {"r²SCAN": 2.35}}], "main_hops": [{"hop": 1, "between_forms": ["C", "D"], "atoms_that_move_A": [["Ag", 2.75]], "Ag_at_the_top": {"height_A": 0.5, "neighbours_A": {"Al": [2.39], "Rh": [2.51, 2.53, 2.56, 2.7]}, "next_atom_beyond_those_A": 3.15, "Voronoi_volume_A3": 18.6, "Bader_charge_e": -0.25}, "top_over_its_two_ends_eV": {"r²SCAN": [1.48, 1.37]}, "top_over_the_lowest_form_eV": {"r²SCAN": 2.12}}, {"hop": 2, "between_forms": ["C", "E"], "atoms_that_move_A": [["Al", 2.77]], "Al_at_the_top": {"height_A": 1.76, "neighbours_A": {"Rh": [2.32, 2.33, 2.33, 2.38]}, "next_atom_beyond_those_A": 3.03, "Voronoi_volume_A3": 17.2, "Bader_charge_e": 1.98}, "top_over_its_two_ends_eV": {"r²SCAN": [1.6, 1.28]}, "top_over_the_lowest_form_eV": {"r²SCAN": 2.24}}, {"hop": 3, "between_forms": ["H", "I"], "atoms_that_move_A": [["Ag", 2.51]], "Ag_at_the_top": {"height_A": 2.41, "neighbours_A": {"Al": [2.47, 2.47], "Rh": [2.54, 2.58, 2.67, 2.67]}, "next_atom_beyond_those_A": 3.21, "Voronoi_volume_A3": 17.6, "Bader_charge_e": -0.48}, "top_over_its_two_ends_eV": {"r²SCAN": [0.85, 0.83]}, "top_over_the_lowest_form_eV": {"r²SCAN": 3.18}}, {"hop": 4, "between_forms": ["G", "F"], "atoms_that_move_A": [["Al", 2.94]], "Al_at_the_top": {"height_A": 2.42, "neighbours_A": {"Rh": [2.29, 2.29, 2.38], "Ag": [2.42]}, "next_atom_beyond_those_A": 3.24, "Voronoi_volume_A3": 17.3, "Bader_charge_e": 1.96}, "top_over_its_two_ends_eV": {"r²SCAN": [1.89, 2.1]}, "top_over_the_lowest_form_eV": {"r²SCAN": 3.27}}], "lowest_route_along_[1-10]": {"hops_in_a_repeat": 6, "repeat_A": {"[1-10]": 4.21, "[11-1]": 0.0}, "highest_hop": 2, "migration_barrier_eV": {"r²SCAN": 2.24, "PBEsol": 2.15, "RPBE": 1.99}}, "lowest_route_along_[11-1]": {"highest_hop": 4, "migration_barrier_eV": {"r²SCAN": 3.27, "PBEsol": 2.97, "RPBE": 2.87}}}], "result": {"in the perfect crystal": {"migration_barrier_eV": {"r²SCAN": 2.71, "PBEsol": 2.76, "RPBE": 2.4}}, "along [1-10]": {"migration_barrier_eV": {"r²SCAN": 2.24, "PBEsol": 2.15, "RPBE": 1.99}}, "along [11-1]": {"migration_barrier_eV": {"r²SCAN": 3.27, "PBEsol": 2.97, "RPBE": 2.87}}, "segregation_energy_eV_negative_if_bound": {"r²SCAN": -0.16, "PBEsol": -0.1, "RPBE": -0.13}, "easiest_top_over_the_lowest_state_in_the_perfect_crystal_eV": {"r²SCAN": 2.08, "PBEsol": 2.05, "RPBE": 1.86}, "easiest_direction_less_the_perfect_crystal_eV": {"r²SCAN": -0.47, "PBEsol": -0.61, "RPBE": -0.41}, "agreement": "The methods agree on the sign. In r²SCAN, PBEsol and RPBE the migration barrier is lower along the boundary. They span 0.20 eV, or 33% of the largest.", "with_the_segregation_energy_counted": {"about": "That difference plus the segregation energy is the change in the activation energy of the flux that this defect carries, while it's dilute and in equilibrium with the perfect crystal. A strongly bound one soon fills its sites, and then gains less. Another defect may carry more.", "easiest_direction_less_the_perfect_crystal_eV": {"r²SCAN": -0.64, "PBEsol": -0.71, "RPBE": -0.54}, "agreement": "The methods agree on the sign. In r²SCAN, PBEsol and RPBE that flux has a lower activation energy along the boundary. They span 0.17 eV, or 24% of the largest."}, "log10_rates": {"about": "The common logarithm of (kT/h) exp(−E/kT), per second, with that migration barrier as E. The prefactor is assumed, and entropies and correlation are left out, so it may be off by a few powers of ten. It's for a defect that is already there.", "at_100_C": {"easiest direction": {"r²SCAN": -17.4, "PBEsol": -16.1, "RPBE": -14.0, "spread": 3.4}, "perfect crystal": {"r²SCAN": -23.7, "PBEsol": -24.4, "RPBE": -19.5, "spread": 4.9}}, "at_400_C": {"easiest direction": {"r²SCAN": -3.6, "PBEsol": -2.9, "RPBE": -1.8, "spread": 1.8}, "perfect crystal": {"r²SCAN": -7.1, "PBEsol": -7.5, "RPBE": -4.8, "spread": 2.7}}}}, "structures": {"of": "Ag in place of Al, with one Al vacancy, at the boundary, relaxed in r²SCAN", "cell_A": [[8.4246, 5.159, 0.0], [-8.4246, 5.159, 0.0], [0.0, 0.0, 29.5467]], "boundary_at_z_A": 14.77, "symbols": "Rh Rh Rh Rh Rh Rh Rh Rh Rh Rh Rh Rh Al Al Al Al Al Al Al Al Al Al Al Al Rh Rh Rh Rh Rh Rh Rh Rh Rh Rh Rh Rh Rh Rh Rh Rh Rh Rh Rh Rh Rh Rh Rh Rh Rh Rh Rh Rh Rh Rh Rh Rh Rh Rh Rh Rh Rh Rh Rh Rh Rh Rh Rh Rh Rh Rh Rh Rh Rh Rh Rh Rh Rh Rh Rh Rh Rh Rh Rh Rh Rh Rh Rh Rh Rh Rh Rh Rh Rh Rh Rh Rh Rh Rh Rh Rh Rh Rh Rh Rh Rh Rh Rh Rh Al Al Al Al Al Al Al Al Al Al Al Al Al Al Al Al Al Al Al Al Al Al Al Al Al Al Al Al Al Al Al Al Al Al Al Al Al Al Al Al Al Al Al Al Al Al Al Al Al Al Al Al Al Al Al Al Al Al Al Al Al Al Al Al Al Al Al Al Al Al Al Al Al Al Al Al Al Al Al Al Al Al Ag", "lowest_form_A": [[-2.11, 7.79, 0.0], [-4.21, 9.49, 1.37], [-4.21, 9.49, 28.17], [2.11, 2.63, 0.0], [0.0, 4.33, 1.37], [0.0, 4.33, 28.17], [2.11, 7.79, 0.0], [0.0, 9.49, 1.37], [0.0, 9.49, 28.17], [6.32, 7.79, 0.0], [4.21, 9.49, 1.37], [4.21, 9.49, 28.17], [-2.11, 5.2, 0.0], [-4.21, 6.93, 1.34], [-4.21, 6.93, 28.21], [2.11, 0.04, 0.0], [0.0, 1.77, 1.34], [0.0, 1.77, 28.21], [2.11, 5.2, 0.0], [0.0, 6.93, 1.34], [0.0, 6.93, 28.21], [6.32, 5.2, 0.0], [4.21, 6.93, 1.34], [4.21, 6.93, 28.21], [-2.1, 6.06, 2.52], [-4.21, 7.76, 3.78], [-2.1, 9.48, 4.96], [-4.21, 6.03, 6.19], [-2.1, 7.75, 7.4], [-4.21, 9.47, 8.61], [-2.09, 6.02, 9.84], [-4.2, 7.73, 11.04], [-2.11, 9.45, 12.27], [-4.2, 5.97, 13.42], [-1.85, 7.62, 14.8], [-4.2, 5.99, 16.12], [-2.1, 9.42, 17.27], [-4.21, 7.7, 18.52], [-2.09, 5.99, 19.71], [-4.21, 9.45, 20.94], [-2.1, 7.73, 22.15], [-4.21, 6.01, 23.35], [-2.1, 9.46, 24.58], [-4.21, 7.75, 25.76], [-2.11, 6.05, 27.03], [2.11, 0.9, 2.52], [0.0, 2.6, 3.78], [2.11, 4.32, 4.96], [0.0, 0.87, 6.18], [2.11, 2.59, 7.4], [0.01, 4.3, 8.61], [2.1, 0.86, 9.84], [0.01, 2.57, 11.01], [2.12, 4.29, 12.27], [-0.01, 0.85, 13.4], [1.86, 2.46, 14.8], [-0.01, 0.83, 16.15], [2.11, 4.26, 17.27], [-0.0, 2.54, 18.55], [2.1, 0.83, 19.71], [0.01, 4.28, 20.94], [2.11, 2.57, 22.15], [0.0, 0.85, 23.36], [2.11, 4.3, 24.58], [0.0, 2.59, 25.77], [2.11, 0.89, 27.03], [2.11, 6.06, 2.51], [0.0, 7.76, 3.78], [2.11, 9.48, 4.96], [0.0, 6.03, 6.18], [2.11, 7.75, 7.39], [-0.0, 9.46, 8.61], [2.12, 6.02, 9.82], [0.01, 7.73, 11.01], [2.1, 9.44, 12.26], [0.03, 6.0, 13.4], [2.1, 7.71, 14.78], [0.03, 5.99, 16.15], [2.11, 9.42, 17.29], [0.01, 7.7, 18.55], [2.12, 6.0, 19.73], [-0.0, 9.44, 20.94], [2.11, 7.73, 22.16], [0.0, 6.01, 23.36], [2.11, 9.46, 24.58], [0.0, 7.75, 25.77], [2.11, 6.05, 27.03], [6.32, 6.06, 2.51], [4.21, 7.76, 3.78], [6.32, 9.48, 4.96], [4.22, 6.03, 6.18], [6.32, 7.75, 7.39], [4.22, 9.48, 8.6], [6.32, 6.02, 9.82], [4.22, 7.75, 10.99], [6.34, 9.44, 12.26], [4.22, 6.1, 13.39], [6.33, 7.7, 14.78], [4.22, 6.0, 16.11], [6.33, 9.42, 17.29], [4.22, 7.71, 18.54], [6.31, 6.0, 19.73], [4.22, 9.45, 20.94], [6.32, 7.73, 22.16], [4.22, 6.01, 23.37], [6.32, 9.46, 24.58], [4.21, 7.75, 25.77], [6.32, 6.05, 27.03], [-2.11, 8.62, 2.48], [-4.21, 5.18, 3.74], [-2.1, 6.89, 4.96], [-4.21, 8.61, 6.19], [-2.1, 5.17, 7.41], [-4.21, 6.89, 8.65], [-2.11, 8.6, 9.86], [-4.21, 10.3, 11.09], [-2.12, 6.9, 12.34], [-2.09, 10.26, 14.79], [-2.13, 6.88, 17.23], [-4.21, 10.25, 18.43], [-2.11, 8.58, 19.68], [-4.21, 6.87, 20.9], [-2.1, 5.15, 22.14], [-4.21, 8.6, 23.35], [-2.1, 6.88, 24.59], [-4.21, 5.17, 25.81], [-2.11, 8.62, 27.06], [2.11, 3.46, 2.49], [0.0, 0.02, 3.73], [2.11, 1.73, 4.96], [0.01, 3.45, 6.19], [2.11, 0.01, 7.41], [0.0, 1.72, 8.61], [2.12, 3.44, 9.86], [0.03, 5.14, 11.06], [2.14, 1.74, 12.34], [-0.01, 3.42, 13.43], [2.1, 5.1, 14.79], [-0.02, 3.41, 16.13], [2.14, 1.72, 17.23], [0.04, 5.12, 18.48], [2.12, 3.42, 19.68], [0.0, 1.7, 20.94], [2.11, -0.01, 22.14], [0.01, 3.44, 23.36], [2.11, 1.72, 24.59], [0.0, 0.01, 25.81], [2.11, 3.46, 27.06], [2.11, 8.62, 2.49], [0.0, 5.18, 3.73], [2.11, 6.89, 4.95], [0.0, 8.61, 6.19], [2.11, 5.17, 7.4], [0.0, 6.88, 8.61], [2.11, 8.6, 9.84], [-0.02, 10.3, 11.06], [2.12, 6.88, 12.29], [0.02, 8.58, 13.44], [2.12, 10.27, 14.78], [0.03, 8.57, 16.13], [2.13, 6.84, 17.24], [-0.03, 10.27, 18.48], [2.11, 8.58, 19.71], [0.01, 6.86, 20.94], [2.11, 5.15, 22.15], [0.0, 8.6, 23.36], [2.11, 6.88, 24.6], [0.0, 5.17, 25.81], [2.11, 8.62, 27.06], [6.32, 8.62, 2.49], [4.21, 5.18, 3.73], [6.32, 6.89, 4.95], [4.22, 8.62, 6.18], [6.32, 5.17, 7.4], [4.22, 6.88, 8.61], [6.33, 8.6, 9.84], [4.22, 10.32, 11.06], [6.32, 6.88, 12.29], [4.22, 8.59, 13.44], [6.33, 10.27, 14.78], [4.22, 8.56, 16.11], [6.31, 6.84, 17.24], [4.22, 10.3, 18.48], [6.33, 8.58, 19.71], [4.22, 6.86, 20.94], [6.32, 5.15, 22.15], [4.22, 8.6, 23.36], [6.32, 6.88, 24.6], [4.21, 5.17, 25.81], [6.32, 8.62, 27.06], [-4.21, 8.65, 14.15]], "top_of_the_easiest_route_A": [[-2.11, 7.79, 0.0], [-4.21, 9.49, 1.37], [-4.21, 9.49, 28.17], [2.11, 2.63, 0.0], [0.0, 4.33, 1.37], [0.0, 4.33, 28.17], [2.11, 7.79, 0.0], [0.0, 9.49, 1.37], [0.0, 9.49, 28.17], [6.32, 7.79, 0.0], [4.21, 9.49, 1.37], [4.21, 9.49, 28.17], [-2.11, 5.2, 0.0], [-4.21, 6.93, 1.34], [-4.21, 6.93, 28.21], [2.11, 0.04, 0.0], [0.0, 1.77, 1.34], [0.0, 1.77, 28.21], [2.11, 5.2, 0.0], [0.0, 6.93, 1.34], [0.0, 6.93, 28.21], [6.32, 5.2, 0.0], [4.21, 6.93, 1.34], [4.21, 6.93, 28.21], [-2.1, 6.06, 2.51], [-4.21, 7.76, 3.77], [-2.1, 9.49, 4.94], [-4.21, 6.04, 6.17], [-2.1, 7.76, 7.36], [-4.21, 9.48, 8.57], [-2.1, 6.02, 9.8], [-4.25, 7.75, 10.93], [-2.03, 9.63, 12.05], [-4.28, 5.86, 13.48], [-1.96, 7.47, 15.03], [-4.21, 5.96, 16.19], [-2.11, 9.38, 17.37], [-4.21, 7.69, 18.56], [-2.09, 5.97, 19.76], [-4.21, 9.44, 20.96], [-2.1, 7.72, 22.17], [-4.21, 6.0, 23.38], [-2.1, 9.46, 24.6], [-4.21, 7.74, 25.77], [-2.1, 6.05, 27.04], [2.11, 0.9, 2.51], [0.0, 2.6, 3.77], [2.11, 4.32, 4.95], [0.0, 0.88, 6.16], [2.11, 2.6, 7.38], [0.01, 4.32, 8.59], [2.12, 0.87, 9.8], [0.0, 2.59, 10.98], [2.09, 4.3, 12.24], [0.06, 0.89, 13.36], [2.04, 2.52, 14.81], [0.04, 0.82, 16.17], [2.14, 4.22, 17.29], [0.0, 2.53, 18.56], [2.11, 0.82, 19.74], [0.01, 4.27, 20.96], [2.11, 2.56, 22.17], [0.01, 0.84, 23.38], [2.11, 4.3, 24.6], [0.0, 2.58, 25.78], [2.11, 0.89, 27.04], [2.11, 6.06, 2.51], [0.0, 7.76, 3.77], [2.11, 9.48, 4.95], [0.0, 6.04, 6.17], [2.1, 7.76, 7.37], [0.0, 9.48, 8.57], [2.11, 6.02, 9.8], [0.01, 7.75, 10.98], [2.1, 9.43, 12.26], [-0.02, 6.02, 13.43], [2.07, 7.7, 14.79], [0.05, 5.94, 16.19], [2.12, 9.4, 17.31], [0.02, 7.69, 18.58], [2.12, 5.98, 19.74], [0.01, 9.43, 20.96], [2.11, 7.72, 22.17], [0.01, 6.0, 23.38], [2.11, 9.46, 24.6], [0.0, 7.74, 25.78], [2.11, 6.05, 27.04], [6.32, 6.06, 2.5], [4.21, 7.76, 3.77], [6.32, 9.49, 4.95], [4.21, 6.04, 6.16], [6.32, 7.77, 7.36], [4.2, 9.47, 8.59], [6.32, 6.07, 9.74], [4.2, 7.74, 10.97], [6.32, 9.45, 12.26], [4.16, 6.04, 13.37], [6.34, 7.72, 14.78], [4.16, 5.98, 16.14], [6.33, 9.39, 17.32], [4.22, 7.7, 18.56], [6.32, 5.99, 19.75], [4.22, 9.43, 20.96], [6.32, 7.72, 22.17], [4.22, 6.0, 23.38], [6.32, 9.46, 24.6], [4.22, 7.74, 25.78], [6.32, 6.05, 27.04], [-2.11, 8.62, 2.48], [-4.21, 5.19, 3.72], [-2.1, 6.9, 4.94], [-4.21, 8.62, 6.17], [-2.1, 5.19, 7.41], [-4.19, 6.88, 8.59], [-2.1, 8.59, 9.81], [-4.23, 10.31, 11.05], [-3.08, 7.8, 13.01], [-4.18, 8.54, 15.9], [-2.1, 6.8, 17.37], [-4.2, 10.27, 18.49], [-2.1, 8.56, 19.73], [-4.21, 6.85, 20.94], [-2.1, 5.14, 22.18], [-4.21, 8.59, 23.37], [-2.1, 6.87, 24.61], [-4.21, 5.17, 25.82], [-2.1, 8.62, 27.07], [2.11, 3.47, 2.48], [0.0, 0.03, 3.72], [2.11, 1.74, 4.94], [0.0, 3.47, 6.17], [2.11, 0.02, 7.38], [0.0, 1.74, 8.59], [2.1, 3.46, 9.83], [-0.02, 5.19, 11.08], [2.16, 1.76, 12.32], [0.02, 3.43, 13.42], [2.08, 5.1, 14.73], [0.01, 3.38, 16.12], [2.12, 1.68, 17.26], [0.03, 5.1, 18.52], [2.12, 3.4, 19.71], [0.01, 1.69, 20.95], [2.11, -0.02, 22.16], [0.01, 3.43, 23.38], [2.11, 1.71, 24.6], [0.0, 0.01, 25.82], [2.11, 3.46, 27.07], [2.11, 8.62, 2.48], [0.0, 5.19, 3.73], [2.1, 6.9, 4.94], [0.0, 8.62, 6.17], [2.11, 5.18, 7.38], [-0.0, 6.89, 8.61], [2.09, 8.6, 9.84], [0.06, 10.34, 11.0], [2.08, 6.88, 12.29], [-0.09, 8.56, 13.41], [2.07, 10.27, 14.79], [0.02, 8.55, 16.14], [2.12, 6.83, 17.26], [0.0, 10.27, 18.51], [2.12, 8.56, 19.73], [0.01, 6.85, 20.96], [2.11, 5.14, 22.16], [0.0, 8.59, 23.38], [2.11, 6.87, 24.61], [0.0, 5.17, 25.82], [2.11, 8.62, 27.07], [6.32, 8.63, 2.48], [4.21, 5.19, 3.72], [6.32, 6.9, 4.94], [4.21, 8.62, 6.17], [6.32, 5.18, 7.37], [4.21, 6.89, 8.58], [6.32, 8.62, 9.83], [4.24, 10.34, 11.07], [6.32, 6.94, 12.3], [4.2, 8.5, 13.41], [6.33, 10.21, 14.76], [4.22, 8.53, 16.1], [6.31, 6.8, 17.22], [4.22, 10.27, 18.52], [6.33, 8.56, 19.73], [4.22, 6.85, 20.95], [6.32, 5.14, 22.16], [4.22, 8.59, 23.38], [6.32, 6.87, 24.61], [4.22, 5.17, 25.82], [6.32, 8.61, 27.07], [-2.12, 10.12, 14.71]]}, "notes_on_the_results": {"doubts": ["For Ag in place of Al, with one Al vacancy, at the boundary: its route along [11-1] passes a form with an atom on another element's site, and such routes weren't sought systematically."]}, "run_times": ["search for forms and paths on the learned potential PET-MAD (191 atoms): 2,496 s on 16 vCPUs (AMD EPYC 9755).", "force constants on the learned potential PET-MAD, from which DFT's optimiser starts, 8 runs (191 atoms): 61 to 244 s each on 8 vCPUs (AMD EPYC 9755).", "r²SCAN relaxations of forms, paths and saddles in the DFT code, 9 runs (191 atoms): 21 to 87 s each on one H100.", "search for forms and paths on the learned potential PET-MAD, 10 runs (127 to 191 atoms): 2 to 256 s each on 8 vCPUs (AMD EPYC 9755).", "r²SCAN single point, with a search for lower electronic states, in the DFT code, 21 runs (127 to 432 atoms): 30 to 132 s each on one H100.", "PBEsol stresses of the perfect crystal, for its lattice, in the DFT code (2 atoms): 10 s on 16 vCPUs (AMD EPYC).", "PBEsol single point, with a search for lower electronic states, in the DFT code, 6 runs (127 to 191 atoms): 18 to 26 s each on one H100.", "RPBE stresses of the perfect crystal, for its lattice, in the DFT code (2 atoms): 8 s on 16 vCPUs (AMD EPYC).", "RPBE single point, with a search for lower electronic states, in the DFT code, 6 runs (127 to 191 atoms): 18 to 27 s each on one H100.", "r²SCAN single point, with a search for lower electronic states, in the DFT code, 2 runs (128 to 192 atoms): 207 to 923 s each on 16 vCPUs (AMD EPYC).", "PBEsol single point, with a search for lower electronic states, in the DFT code, 2 runs (128 to 192 atoms): 87 to 437 s each on 16 vCPUs (AMD EPYC).", "RPBE single point, with a search for lower electronic states, in the DFT code, 2 runs (128 to 192 atoms): 80 to 378 s each on 16 vCPUs (AMD EPYC).", "r²SCAN relaxations of forms, paths and saddles in the DFT code, 5 runs (127 atoms): 174 to 606 s each on 8 vCPUs (AMD EPYC 9755).", "r²SCAN relaxation (127 atoms): 170 s on 8 vCPUs (AMD EPYC 9755).", "r²SCAN relaxation (431 atoms): 15 s on one H100."]}